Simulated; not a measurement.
{"formula": "FeGe2", "space_group": "I4/mcm", "property": "relaxed structure and ground state", "method": {"name": "r²SCAN", "program": "VASP 6.6.1", "in_general": "The crystal is relaxed with density functional theory in VASP, a plane-wave PAW code, using r²SCAN, a meta-GGA functional, with spin. DFT starts from a learned potential's guess (PET-MAD or PET-OMat) where that lies near the starting structure, and from the starting structure too where the guess goes far. A few collinear magnetic orders are tried wherever a moment survives, and the relaxation keeps the starting symmetry unless such an order lowers it. All this is at 0 K, for perfectly ordered crystals, without zero-point energy, spin–orbit coupling, a Hubbard U or long-range dispersion forces. VASP gives the energies, forces and stresses, and our own optimiser moves the atoms and the cell, with the stress corrected for the finite cutoff.", "caveats": ["In our tests r²SCAN made most magnetic metals' net moments too large, a few by over half. A weak moment can be several times too large, and even a large one may not be real.", "r²SCAN puts the magnetic metals Cr, Fe and Co too low in energy beside many of their compounds, so one that has been made can seem unstable, most of all where that element is among its competing phases. In our tests, the formation energies of CoSb, Co₂P, Zr₂Co, HfCo₂, FeGe, FeSi and Cr₃Si lay about 0.1 to 0.2 eV per atom above measured ones, but those of Pt's alloys with Cr or Fe (CrPt₃, FePt, FePt₃ and Fe₃Pt) lay about as far below."]}, "notes": ["r²SCAN puts the magnetic metals Cr, Fe and Co too low in energy beside many of their compounds, so one that has been made can seem unstable, most of all where that element is among its competing phases. In our tests, the formation energies of CoSb, Co₂P, Zr₂Co, HfCo₂, FeGe, FeSi and Cr₃Si lay about 0.1 to 0.2 eV per atom above measured ones, but those of Pt's alloys with Cr or Fe (CrPt₃, FePt, FePt₃ and Fe₃Pt) lay about as far below.", "In our tests r²SCAN made most magnetic metals' net moments too large, a few by over half. A weak moment can be several times too large, and even a large one may not be real."], "values": {"volume_Å3_per_atom": 14.33, "density_g_per_cm3": 7.77, "formation_energy_eV_per_atom": 0.094, "cohesive_energy_eV_per_atom": 4.04, "band_gap_eV": 0.0, "magnetic_order": "antiferromagnetic", "net_spin_moment_μB_per_formula_unit": 0.0, "largest_atomic_spin_moment_μB": 2.08}, "structure": {"cell": {"a": 5.914, "c": 4.916}, "sites": [["Fe", "4a", 0, 0, 0.25], ["Ge", "8h", 0.1544, 0.6544, 0]], "relaxed_in": "r²SCAN", "starting_structure": "a calculated one from the Materials Project", "before_relaxation": {"space_group": "I4/mcm", "cell": {"a": 5.919, "c": 4.903}, "sites": [["Fe", "4a", 0, 0, 0.25], ["Ge", "8h", 0.1549, 0.6549, 0]]}}, "notes_on_the_results": {"notes": ["Relaxed FeGe₂: space group I4/mcm, 6 atoms in the primitive cell, 14.33 Å³ per atom, 7.77 g/cm³", "Neighbours: Fe has 2 Fe at 2.46 Å and 8 Ge at 2.55 Å. Ge has 4 Fe at 2.55 Å and 7 Ge (1 at 2.58, 2 at 2.93 and 4 at 3.06 Å).", "Formation energy: 0.094 eV per atom, from ferromagnetic bcc Fe (space group Im-3m) and Ge (space group Fd-3m).", "Cohesive energy: 4.04 eV per atom, from free atoms. The elements' own are Fe 4.66, Ge 3.87. These all leave out spin–orbit coupling, which usually lowers a free atom's energy more than a bound one's, and so would probably lower the crystal's cohesive energy by up to about 0.10 eV per atom.", "Magnetism: antiferromagnetic, with no net moment. Spins are parallel out to 2.46 Å, and opposed in all of the Fe–Fe pairs at 4.18 Å and in all at 4.85 Å. The spins form alternating (100) layers, 3.0 Å apart. The moments within atomic spheres, whose radii are about 0.4 of each atom's shortest bond and so grow with it, are Fe ±2.08 μB.", "This is the lowest state found from 16 collinear starts. On the structure relaxed from parallel spins, rougher runs with fewer k-points give the states these energies in meV per Fe, by the share of Fe–Fe pairs that are opposed: this order (none at 2.45 Å and all at 4.18 Å), −73; none at 2.45 Å and 3/4 at 4.18 Å, −63; none at 2.45 Å and half at 4.18 Å, −42; parallel, 0; all at 2.45 Å and all at 4.18 Å, +218. With each relaxed and with the full k-points, this state lies 70 meV per Fe below parallel spins. The list leaves out further states, from +23 up.", "Band gap (r²SCAN): none, so it is a metal. Its electrons could fill whole bands, but these overlap the next by at least 0.78 eV. The density of states at the Fermi level, averaged over about 0.1 eV, is 0.14 per eV per atom."]}, "run_times": {"this_calculation": ["VASP, r²SCAN single point, 13 runs: from 98 s (6 atoms, 256 k-points, light settings) to 16 min (12 atoms, 128 k-points, spin-polarised, light settings) on 4 vCPUs, summing to 1.7 h.", "VASP, r²SCAN single point, 6 runs (spin-polarised): from 5.6 min (12 atoms, 250 k-points) to 19 min (24 atoms, 64 k-points, light settings) on 16 vCPUs, summing to 73 min.", "The learned potential PET-OMat, finite-difference Hessian to precondition DFT's relaxation, 5 runs: from 6 s (6 atoms) to 8 s (12 atoms) on 4 vCPUs, summing to 38 s.", "VASP, r²SCAN relaxation, 5 runs (spin-polarised): from 6.8 min (6 atoms, 8×8×8 k-mesh, 3 steps) to 26 min (24 atoms, 75 k-points, 3 steps) on 16 vCPUs, summing to 71 min.", "VASP, r²SCAN single point with band energies (12 atoms, 250 k-points, bands at 98 k-points, spin-polarised): 25 min on 16 vCPUs (Intel Xeon).", "Together these used 52 vCPU-hours."]}}